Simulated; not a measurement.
{"formula": "Ni2PtGe", "space_group": "I4/mcm", "property": "electric field gradients and quadrupole couplings", "method": {"name": "r²SCAN", "program": "our DFT code", "known_error": "These runs use's own PAW data, which differ from the ground state's."}, "notes": ["The gradients are for atoms at rest. Vzz is the tensor's principal value of largest size. A coupling is the size of eQVzz/h, for the isotope's tabulated quadrupole moment Q (Stone, IAEA, INDC(NDS)-0833, 2021).", "Spin–orbit coupling is left out, which can move the gradients at and beside Pt. In our tests it moved some heavy elements' by next to nothing, and Bi's in Bi₂Se₃ by over half.", "We haven't compared a gradient at Pt with measurement, so the known error doesn't cover it."], "caution": "Some of these results are doubtful; see the notes after them.", "structure": {"cell": {"a": 5.203, "c": 7.424}, "sites": [["Ni", "8h", 0.2087, 0.7087, 0], ["Pt", "4a", 0, 0, 0.25], ["Ge", "4b", 0, 0.5, 0.25]], "relaxed_in": "r²SCAN", "starting_structure": "a calculated one, made by putting other elements into a structure from the Materials Project or the Crystallography Open Database and relaxing it with the learned potential PET-OMat"}, "values": {"sites": {"Ni": {"Vzz_1e21_V_per_m2": -4.44, "asymmetry": 0.21, "isotope": "61Ni", "quadrupole_coupling_size_MHz": 17.4, "highest_NQR_line_MHz": 8.76}, "Pt": {"Vzz_1e21_V_per_m2": -21.1, "asymmetry": 0.0, "Vzz_axis": "along c"}, "Ge": {"Vzz_1e21_V_per_m2": -3.52, "asymmetry": 0.0, "isotope": "73Ge", "quadrupole_coupling_size_MHz": 16.7, "highest_NQR_line_MHz": 2.78}}}, "ground_state": {"method": "r²SCAN", "program": "our DFT code", "energy_above_hull_meV_per_atom": 9, "magnetic_order": "none"}, "notes_on_the_results": {"notes": ["By Löwdin's projections in our DFT code, Pt's d orbitals hold 9.02 electrons, and dxy + dx²−y² − (dxz + dyz)/2 − dz² is −0.09, with z along the axis of Vzz. These counts move charge from anions to cations, so they compare only between sites with like neighbours, and to about 0.03 electron. A positive imbalance makes Vzz more positive, but uneven p orbitals, which aren't counted, often outweigh it.", "The gradient at Pt is what is left of large parts that cancel.", "The gradient at Ni is less sure than the known error says. In our repeats of gradients over 0.3 × 10²¹ V/m² that passed our other checks, our DFT code's and VASP's sizes differed by over a quarter at 17 of 48 sites of Ni, against 4% of the sites of most other elements.", "At Ni and Ge, a coarser mesh of k-points may change the gradient by up to a quarter, or by 0.04 × 10²¹ V/m² where it is small."]}, "run_times": {"this_property": ["Our DFT code, r²SCAN single point with electric field gradients (8 atoms, 16×16×16 k-mesh): 47 s on 4 vCPUs (Intel Xeon).", "Our DFT code, r²SCAN single point with electric field gradients on a coarser k-mesh as a check (8 atoms, 12×12×12 k-mesh): 20 s on 4 vCPUs (Intel Xeon).", "Our DFT code, r²SCAN single point (8 atoms, 10×10×10 k-mesh): 26 s on 4 vCPUs (AMD EPYC).", "Together these used 6.2 vCPU-minutes."]}}